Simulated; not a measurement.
{"property": "adsorption energy", "adsorbate": "Cl", "adsorbate_name": "chlorine atom", "adsorbate_formula": "Cl", "surface": "bare α-Al₂O₃(0001)", "series": ["Adsorption of single atoms on bare α-Al₂O₃(0001), changing the element", "Adsorption of Cl on bare oxides, changing the oxide", "Adsorption of Cl on bare Al₂O₃, changing its form and face", "Adsorption of Cl on α-Al₂O₃(0001), changing how the surface is ended"], "definition": "The energy of the slab with one adsorbate, less those of the relaxed clean slab and the free adsorbate, so that a negative one means binding. It has no zero-point, thermal or spin–orbit term.", "method": "Plane-wave PAW DFT, with a dipole correction and Gaussian smearing of 0.01 eV, extrapolated to none. r²SCAN+rVV10 relaxed the slabs at a cutoff of 570 eV with the Γ point. rev-vdW-DF2, RPBE-D3 and HSE06-D3 are self-consistent single points on those structures, at 510 eV. D3 is the dftd3 library's, with zero damping for RPBE and Becke–Johnson damping for HSE06. The free adsorbate is in a box, at Γ. The DFT code's cutoffs are the middle of a smooth edge, and its single points have its search for lower electronic states. Its runs with the adsorbate are spin-polarised, with the total moment held. This state may have a partly filled band, so it and the clean slab also had single points with a Γ-centred 3×3 mesh. Those move its energy in r²SCAN+rVV10 only by 0.01 eV (0% of the first value), and the first mesh's values are kept.", "slab": "The slab was cut from the bulk crystal, with 4 Al–O₃–Al layers, of which the lowest is held. Its back is bare and relaxed. Its cell has 56 Al and 84 O, and one adsorbate on one side, which is 0.73 per nm².", "search": "The learned potential PET-MAD with D3 and another learned potential proposed poses from 128 starts and 16 further moves. DFT took a few steps in 3 trials, and went on to relax 2. The search didn't look for reactions with the surface or for sites beneath it, which may lie lower. Starts were put in contact, so a barrier may lie between the gas and a structure here.", "known_errors": "Against 25 measured energies of small molecules on bare MgO, TiO₂ and ZnO, r²SCAN+rVV10 passed our check. It missed them by 0.12 eV on average (20% of their mean), always binding too strongly, and changes between like cases by 0.08 eV (23%). The other methods' errors in the energies were 9% in rev-vdW-DF2, 17% in RPBE-D3, 24% in HSE06-D3 and 19% in ωB97M-V. None of those adsorbates had Cl, so this case counts as unchecked. In 76 adsorptions of molecules on silicon and, less often, its oxide and nitride, mostly weak ones, the mean differences from our values corrected to CCSD(T) were 8% (0.05 eV) for r²SCAN+rVV10, 10% for rev-vdW-DF2, 12% for ωB97M-V, 15% for RPBE-D3 and 17% for HSE06-D3. In 70 random cases, two searches that were at least as thorough as this one differed by over 0.05 eV in five (by up to 1.2 eV, or about 50%), and in a sixth only one of them found a minimum with the molecule whole. So a lower structure is missed in a few per cent or more. In 25 cases, 1.3 to 2 times the area moved the energy by 0.02 eV on average (1%), and 0.19 at most. In 27 cases on nine crystalline faces, a slab half as thick again moved it by 0.01 eV on average (1%) and 0.08 at most, but on rutile TiO₂(110) the thickness moved it by up to 0.3 eV (12%).", "doubts": ["Some of these results are doubtful; see the notes after them."], "adsorption_energy_eV": {"r²SCAN+rVV10": -1.9, "rev-vdW-DF2": -1.99, "RPBE-D3": -1.96, "HSE06-D3": -1.5}, "the_same_from_half_of_Cl2_eV": {"r²SCAN+rVV10": -0.59, "rev-vdW-DF2": -0.57, "RPBE-D3": -0.66, "HSE06-D3": -0.19}, "in_r²SCAN+rVV10": {"geometry": {"about": "A bond here is a distance within 0.4 Å of the sum of two covalent radii, or 0.3 Å with H.", "binding": "It is bonded to 1 Al of the surface.", "bonds_to_the_surface": {"adsorbate Cl to surface Al (which had bonds to 3 O)": {"ang": [2.13], "bond_index_ICOBI": [0.84]}}, "height_of_its_lowest_Cl_over_the_outermost_Al_and_O_ang": 2.67, "largest_move_in_the_slab_but_for_H_ang": {"Al": 0.51}, "shortest_distance_to_its_periodic_images_ang": 12.58}, "parts_of_the_energy_eV": {"straining_the_slab": 1.4, "joining_the_two_in_those_shapes": -3.3}, "rVV10's_term_within_the_whole_eV": -0.09, "bader_charges_e": {"net_on_the_adsorbate's_atoms": -0.78, "at_its_closest_bonds_before_and_after": {"surface Al (which had bonds to 3 O)": [2.55, 2.56]}}, "shift_of_the_vacuum_level_on_adsorption_eV": 0.58, "moments_muB": {"free_adsorbate": 1.0, "clean_slab": 0.0, "slab_with_the_adsorbate": 1.0, "of_which_on_the_adsorbate_by_hirshfeld": 0.09, "largest_on_an_atom_of_the_slab": {"O": 0.48}}, "vibrations": {"about": "Harmonic and unscaled. The slab is fixed but for atoms bonded to the adsorbate (unless 6.5 or more times as heavy as their partner), so some modes are partly the slab's. The zero-point change is with all of it fixed. The adsorbed list has only modes with over 12% of their kinetic energy on the adsorbate. Modes against the surface are rough, and those under 100 cm⁻¹ aren't listed.", "adsorbed_per_cm": [545], "change_of_zero_point_energy_on_adsorption_eV": 0.03}, "structure": {"about": "In Å, from the slab's nearest atom, with z along the outward normal.", "cell_ang": [[12.576, 0.0, 0.0], [-6.288, 10.891, 0.0], [0.0, 0.0, 24.0]], "adsorbate": ["Cl -0.03 0.44 2.08"], "nearest_atoms_of_the_slab": ["Al 0.00 0.00 0.00", "O -0.30 1.59 -0.81", "O 1.51 -0.51 -0.68", "O -1.28 -0.98 -0.64", "O 2.25 2.12 -0.66", "O -2.94 1.05 -0.63", "O 0.61 -2.94 -0.63", "Al -1.86 2.17 -1.53", "Al 2.65 0.58 -1.50", "O 0.63 4.10 -0.67"]}}, "orbital_levels_from_the_vacuum_eV": {"about": "A thin slab's edges differ from a thick crystal's, and may be those of either face. An empty level within 1.2 eV of the vacuum is left out.", "r²SCAN+rVV10": {"clean_slab_over_the_whole_zone": {"highest_filled": -6.63, "lowest_empty": -1.29}, "free_adsorbate": {"highest_filled": -8.41, "lowest_empty": -7.13}, "with_the_adsorbate_on_the_mesh": {"highest_filled": -7.01, "lowest_empty": -6.72, "shares_of_those_on_the_adsorbate": [0.07, 0.09]}}, "HSE06": {"clean_slab_over_the_whole_zone": {"highest_filled": -7.37}, "free_adsorbate": {"highest_filled": -9.18, "lowest_empty": -6.64}, "with_the_adsorbate_on_the_mesh": {"highest_filled": -7.8, "lowest_empty": -6.52, "shares_of_those_on_the_adsorbate": [0.13, 0.06]}}}, "notes_on_the_results": {"doubts": ["With the adsorbate the slab has little or no gap in r²SCAN+rVV10, so the energy may depend more than usual on the cell, the mesh and the functional."]}, "runs_below": "They are those on the slab with its adsorbate, and any that ran out of memory. The references' had like inputs, and are left out with their warnings. The first steps were stopped after six on purpose, which the DFT code can call a failure.", "run_times": ["relaxations with a learned potential, and not DFT, 2 runs (141 atoms): 1 to 4 s each on one shared H100.", "anneals by molecular dynamics, and relaxations with a learned potential, and not DFT (141 atoms): 8 s on one shared H100.", "search for poses with the learned potential PET-MAD-S 1.6.0 and D3 (141 atoms): 257 s on 16 vCPUs (Intel Xeon).", "r²SCAN+rVV10 first steps from several poses in the DFT code (141 atoms): 265 s on 8 vCPUs (AMD EPYC).", "r²SCAN+rVV10 relaxation (141 atoms): 291 s on 8 vCPUs (AMD EPYC).", "r²SCAN+rVV10 forces at displaced structures, for vibrations, in the DFT code, 2 runs (141 atoms): 458 to 525 s each on 8 vCPUs (AMD EPYC).", "r²SCAN+rVV10 single point (141 atoms): 259 s on 8 vCPUs (AMD EPYC).", "rev-vdW-DF2 and RPBE single points (141 atoms): 141 s on 8 vCPUs (AMD EPYC).", "HSE06 single point (141 atoms): 24 s on one H200.", "r²SCAN+rVV10 single point (141 atoms): 308 s on 16 vCPUs (Intel Xeon)."]}